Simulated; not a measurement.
{"formula": "Mg2MnO4", "space_group": "Cmmm", "property": "refractive index and optical absorption", "method": {"name": "r²SCAN+U by independent particles, moved to HSE06's gap, without excitons, local fields, phonons or spin–orbit coupling", "program": "dft", "known_error": "We have no test on magnets, and in our tests on 54 other crystals with direct gaps over 1.2 eV, it missed the refractive index measured below the gap by 3% on average."}, "notes": ["In a magnet one shift for all transitions is crude, and those within an ion's own shell, which colour many such crystals, are missing.", "The onsets share the error of HSE06's gap. In our tests on 44 magnetic insulators of 3d metals, HSE06 missed the measured gap, mostly an edge of absorption, by 0.7 eV on average, and was usually too wide.", "The remaining notes are on the crystal's structure and ground state.", "In our tests on oxides, the gap in r²SCAN with a U missed measured ones by 0.5 eV on average, and was about as often too wide as too narrow.", "r²SCAN+U can choose the wrong magnetic order, or give one to a crystal that really has none."], "values": {"refractive_index_at_long_wavelengths": 2.02, "electronic_permittivity": 4.07, "refractive_index_at_589_nm": 2.09, "refractive_index_at_589_nm_by_polarisation": {"along a": 1.98, "along b": 2.07, "along c": 2.22}, "birefringence_at_long_wavelengths": 0.206, "birefringence_at_589_nm": 0.24, "abbe_number": 19, "onset_of_direct_absorption_at_1_per_μm_eV": 4.41, "onset_above_band_gap_eV": 0.33, "onset_of_direct_absorption_at_10_per_μm_eV": 4.51, "direct_absorption_at_589_nm_per_μm": 0, "efficiency_of_an_ideal_solar_cell_0.5_μm_thick_by_direct_absorption_percent": 0.0}, "structure": {"cell": {"a": 5.943, "b": 8.339, "c": 2.906}, "sites": [["Mg", "4e", 0.25, 0.25, 0], ["Mn", "2c", 0.5, 0, 0.5], ["O", "4g", 0.289, 0, 0], ["O", "4j", 0, 0.2723, 0.5]], "relaxed_in": "r²SCAN+U (U = 1.7 eV on Mn)", "starting_structure": "a calculated one from the Alexandria database"}, "ground_state": {"method": "r²SCAN+U", "program": "dft", "energy_above_hull_meV_per_atom": 9, "magnetic_order": "antiferromagnetic"}, "notes_on_the_results": {"notes": ["Every transition is moved up by 1.14 eV, which makes the least direct gap 4.41 eV, as in HSE06. The band gap in HSE06 is 4.08 eV, and without phonons nothing is absorbed between the two.", "The transition across r²SCAN+U's least direct gap is weak: its Kane energy 2|p|²/m is 0.43 eV, as a mean over polarisations (1.3 along a, 0.00 along b and 0.00 along c). The first transition at that point whose mean Kane energy is 1 eV or more lies 0.26 eV higher.", "Some polarisation reaches 1 per μm at 4.41 eV, and at 4.53 eV all of them do, a spread of 0.12 eV. By axis, it is first reached at 4.41 eV along a, 4.53 eV along b and 4.42 eV along c.", "Up to 11 eV, the mean ε₂, smoothed, has peaks of 6.5 at 4.9 eV, 5.8 at 6.7 eV and 3.2 at 8.3 eV.", "The remaining notes are on the crystal's structure and ground state.", "The crystal lies 9 meV per atom above another structure of this formula, one built by analogy with a form of Mg₂TiO₄, in space group P4_122."]}, "run_times": {"this_property": ["HSE06 single point with band energies (14 atoms, 48 k-points, bands at 4 k-points, spin-polarised): 34 s on 16 vCPUs (AMD EPYC).", "r²SCAN+U single point with independent-particle optics, 2 runs (14 atoms, 270 k-points, spin-polarised): 21 s (1 k-point for the optics, 31 empty bands) and 2.2 min (46 empty bands) on 16 vCPUs (AMD EPYC).", "Together these used 49 vCPU-minutes."]}}